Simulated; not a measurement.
{"formula": "HoCoGa", "space_group": "Pnma", "property": "orbital make-up of the electronic states", "method": {"name": "r²SCAN, with Löwdin's projections of the states", "program": "our DFT code", "known_error": "In our tests on 61 crystals, our DFT code and VASP agreed within 0.05 eV on a centre and 1 point on a share nine times in ten, but another choice of orbitals often changes a share by 10 to 60% of itself, and typically moves a centre by 0.1 eV, or by 0.3 for an early metal's d and 0.7 for a metal's p."}, "notes": ["Our DFT code projects the states on free atoms' orbitals, made orthogonal by Löwdin's method, and our own script averages over energy, so counts and shares are approximate.", "A shell's centre is the mean energy of the middle 80% of its filled states, over all its element's atoms, and its marks are the means around their 10% and 90% points. Its count includes its share of the bonds, so a formally empty shell has one too.", "Energies are from the Fermi level, and states are counted down to −12 eV, or −17 for Ho 5d, Ga 4s and Ga 4p. A shell may have gaps between its marks, so its centre is a mean and needn't be a level. Weight in a distant band can pull a mark far out, and the centre too.", "Densities of states are of both spins, and are converged to about 5%, except beside narrow peaks and in dips. Those at the Fermi level are averaged over about 0.1 eV, so beside a steep edge they take in its tail.", "The rest of the states lies in shells that aren't named, such as most elements' outer s, or in no orbital, as between the atoms. Most metals' empty p shells aren't projected on, so their neighbours' counts and shares take in part of that weight.", "The d shell of Ho is wide enough to take in part of the neighbours' states, so its weight in the filled states and at the Fermi level can be too high.", "The remaining notes are on the crystal's structure and ground state.", "Ho is calculated as trivalent, with its 4f electrons held in the core, so their moment and levels are left out. Its PAW file is pslibrary's, regenerated with an added f projector that was set by agreement with VASP.", "r²SCAN puts the magnetic metals Cr, Fe and Co too low in energy beside many of their compounds, so one that has been made can seem unstable, most of all where that element is among its competing phases.", "r²SCAN can give a metal moments that are too large, or that the real one lacks, and can choose the wrong order."], "caution": "The crystal's structure or ground state is in some doubt; see the notes after the results.", "values": {"filled_shells": {"Ho 5d": {"electrons_per_atom": 2.2, "centre_eV": -2.26, "lower_mark_eV": -6.2, "upper_mark_eV": -0.4}, "Co 3d": {"electrons_per_atom": 7.8, "centre_eV": -1.93, "lower_mark_eV": -3.2, "upper_mark_eV": -0.7}, "Ga 4s": {"electrons_per_atom": 1.2, "centre_eV": -6.76, "lower_mark_eV": -8.1, "upper_mark_eV": -3.4}, "Ga 4p": {"electrons_per_atom": 2.5, "centre_eV": -2.43, "lower_mark_eV": -4.7, "upper_mark_eV": -0.6}}, "states_at_the_fermi_level_per_eV_per_atom": 0.61, "mean_states_per_eV_per_atom_in_ranges_from_the_fermi_level": {"−1.5 to 0 eV": 1.04, "−0.3 to 0 eV": 0.65, "0 to 0.3 eV": 0.61, "0 to 1.5 eV": 0.54}, "shares_at_the_fermi_level_percent": {"Co 3d": 39, "Ho 5d": 33, "Ga 4p": 20, "Ga 4s": 1, "the rest": 6}, "states_at_the_fermi_level_per_eV_per_atom_of_its_element": {"Ho 5d": 0.61, "Co 3d": 0.71, "Ga 4s": 0.026, "Ga 4p": 0.37}}, "structure": {"cell": {"a": 7.143, "b": 4.395, "c": 6.767}, "sites": [["Ho", "4c", 0.0219, 0.25, 0.195], ["Co", "4c", 0.3461, 0.25, 0.9304], ["Ga", "4c", 0.1945, 0.25, 0.6055]], "relaxed_in": "r²SCAN", "starting_structure": "a calculated one from the Materials Project"}, "ground_state": {"method": "r²SCAN", "program": "our DFT code", "energy_above_hull_meV_per_atom": 19, "magnetic_order_without_4f_moments": "antiferromagnetic"}, "notes_on_the_results": {"notes": ["Within 1.5 eV of the Fermi level the density of states, per eV and atom and averaged over about 0.1 eV, is highest (1.73) at −1.00 eV. Within 1.5 eV of the Fermi level it is lowest (0.26) at +1.10 eV.", "The remaining notes are on the crystal's structure and ground state.", "Learned potentials relaxed some other structures of this formula and put them higher, and DFT didn't calculate them, so one may still be lower."]}, "run_times": {"this_property": ["Our DFT code, r²SCAN single point with density of states (12 atoms, 240 k-points, 1,350-point k-mesh for the density of states, spin-polarised): 2.4 min on 16 vCPUs (AMD EPYC)."]}}